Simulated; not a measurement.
{"formula": "InZrF5", "space_group": "C2/c", "property": "elastic stiffness", "method": {"name": "r²SCAN, from the stresses under small strains with the atoms relaxed, at 0 K", "program": "dft", "known_error": "In our tests of r²SCAN on semiconductors and insulators without moments, the bulk modulus was typically 6% from the measured one (167 crystals), and the shear modulus 4%, mostly too high (57)."}, "notes": ["The remaining notes are on the crystal's structure and ground state.", "The gap of a halide in r²SCAN is typically 25 to 35% too narrow, by our tests."], "caution": "Some of these results are doubtful; see the notes after them.", "structure": {"cell": {"a": 8.123, "b": 7.994, "c": 8.004, "beta": 97.08}, "sites": [["In", "4e", 0, 0.4775, 0.25], ["Zr", "4a", 0, 0, 0], ["F", "4e", 0, 0.9221, 0.25], ["F", "8f", 0.0655, 0.2271, 0.0882], ["F", "8f", 0.2373, 0.0604, 0.5106]], "relaxed_in": "r²SCAN", "starting_structure": "a calculated one from the Alexandria database"}, "values": {"bulk_modulus_GPa": null, "shear_modulus_GPa": null, "young_modulus_GPa": null, "poisson_ratio": null, "elastically_stable": null, "elastic_constants_GPa": null, "density_g_per_cm3": 3.88}, "ground_state": {"method": "r²SCAN", "program": "dft", "energy_above_hull_meV_per_atom": 75, "magnetic_order": "none"}, "notes_on_the_results": {"notes": ["A strain of about 1% moves atoms by up to 0.54 Å, and that cell ends about 6 meV per atom below the relaxed crystal. So the crystal is unstable, or only a small barrier keeps it from a lower structure, and there are no reliable elastic constants. Atoms of the site F3, counting that element's sites in the structure's order, move furthest, one of them roughly along c, under the strain ε₂ = −1%, ε₄ = +1.5%, ε₆ = +0.2% (x along a and y in the plane of a and b).", "A linear fit to the stresses all the same gives, in GPa, C₁₁ = 18.9, C₁₂ = −0.5, C₁₃ = 2.6, C₂₂ = 21.9, C₂₃ = 6.2, C₃₃ = 70.9, C₄₄ = −28.0, C₅₅ = 6.0, C₆₆ = 1.6, C₁₅ = 5.2, C₂₅ = −3.1, C₃₅ = −7.1, C₄₆ = 14.3 (atoms relaxed under strains of about 1%, x along a and y in the plane of a and b). By those the crystal would be mechanically unstable, but such a fit can't show that it is. These numbers may be far off, and don't count as results.", "That fit includes the lower structure's stress, so its numbers aren't this crystal's.", "The remaining notes are on the crystal's structure and ground state.", "The crystal's relaxation moved far from the starting structure.", "Another structure of this formula, one built by analogy with a form of TlZrF₅, in space group P2_1/c, lies 69 meV per atom below the crystal."]}, "run_times": {"this_property": ["r²SCAN relaxation in a fixed cell for the elastic constants, 8 runs (14 atoms, 75 k-points): from 9 s (5 steps) to 27 s (8 steps) on 16 vCPUs (AMD EPYC), summing to 2.3 min."]}}